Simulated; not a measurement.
{"material": "amorphous La₈₀Si₂₀ oxynitride with 32% N", "family": "amorphous high-κ oxides", "design": {"base": "La", "second": "Si", "second_percent": 20, "third": null, "third_percent": 0, "fourth": null, "fourth_percent": 0, "nitrogen": 32}, "nominal_atomic_percent": {"La": 33.62, "N": 18.55, "O": 39.42, "Si": 8.41}, "method": "One cell of this glass, which learned potentials quenched from the melt and DFT then relaxed. One cell's values scatter about the glass's. Springs kept the hot anions from pairing. So fast a quench leaves more disorder than a real glass has, and the composition may really crystallise or unmix. VASP then calculated the cells in r²SCAN+rVV10 at one k-point, without spin. A cell counts as relaxed if no force is over 0.15 eV/Å. A learned potential proposes how the ions follow a strain or a field, and directions in which it slides are pinned. That can leave one cell's modulus a fifth too high. The moduli are Voigt's averages, an upper bound. Neighbours are counted within 1.32 times the cation's usual distance to its three nearest anions, and their means are over the cations. The mean bond length averages each kind of bond's median. The formation energy is from the elements' crystals and molecules, whose runs had their own cutoff and k-meshes, with no correction. The electrons' responses are plain r²SCAN's. The spectrum is of independent electrons on a finer mesh, with the empty bands raised by HSE06's shift. Tauc's line is fitted where α is 30,000 to 200,000 per cm, and no gap is given where it ends well below the cells' lowest transitions. The index is at 633 nm, from ε∞ in a finite field, with that spectrum's dispersion.", "check_against_measurements": {"summary": "Against measurements on dense films and bulk glasses of oxides and oxynitrides, this method's mean error, and its root-mean-square error in a change, were: density 1% low and 5% (45 cases); Young's modulus 18% low and 21% (29 cases); index 1% high and 3% (34 cases); dielectric constant κ 3% low and 37% (76 cases); Tauc gap 13% low and 23% (31 cases, and 1 with no value). Over amorphous materials of all sorts, they were 1% high and 2% for 50 bond lengths, and 1% high and 13% for 53 coordination numbers. No formation energy or thermal conductivity was compared.", "properties": {"density": {"bar": "met", "least_change_taken_as_resolved": "12%"}, "Young's modulus": {"bar": "missed, with an error in a change of 21% (23% among films), against a bar of 11% and 64% for predicting no change", "least_change_taken_as_resolved": "26%"}, "refractive index": {"bar": "missed, with an error in a change of 4.1% among films, against a bar of 3.5% and 19% for predicting no change", "least_change_taken_as_resolved": "7%"}, "dielectric constant κ": {"bar": "missed, with an error in a change of 37% (45% among films), against a bar of 15% and 90% for predicting no change", "least_change_taken_as_resolved": "57%"}, "Tauc gap": {"bar": "missed, with an error in a change of 23%, against a bar of 9% and 39% for predicting no change", "least_change_taken_as_resolved": "26%"}, "mean bond length": {"bar": "missed, with an error in a change of 2.7% among films, against a bar of 2% and 22% for predicting no change", "least_change_taken_as_resolved": "4%"}, "mean coordination number": {"bar": "missed, with an error in a change of 13% (15% among films), against a bar of 10% and 69% for predicting no change", "least_change_taken_as_resolved": "17%"}}}, "known_limit": "In the comparison with measurements, five of nine films with much La or Zr had a calculated κ of 1.6 to 1.8 times the measured one, though two of LaLuO₃ had a third too little. So a rise in κ that comes from adding either may not be real.", "atoms_in_the_cell": {"La": 33, "N": 19, "O": 39, "Si": 9}, "density_g_per_cm3": 5.876, "youngs_modulus_gpa": 71.464, "mean_coordination": 5.881, "mean_bond_length_angstrom": 2.382, "formation_energy_ev_per_atom": -2.865, "static_dielectric_constant": 25.993, "refractive_index": 2.213, "tauc_gap_ev": 3.389, "bulk_modulus_gpa": 86.26, "shear_modulus_gpa": 26.236, "electronic_dielectric_constant": 4.66, "hse06_gap_between_levels_at_gamma_ev": 3.422, "failures": [], "structure_from_the_learned_potential": {"cubic_cell_side_angstrom": 11.748, "positions_angstrom": {"La": [[0.133, 5.568, 11.689], [3.851, 10.702, 10.039], [8.986, 1.745, 0.848], [6.556, 7.01, 2.853], [3.203, 2.463, 5.014], [10.908, 11.662, 3.268], [10.38, 2.851, 9.42], [8.1, 9.74, 4.103], [2.85, 5.939, 3.625], [6.112, 1.095, 2.826], [8.445, 10.533, 8.872], [0.336, 0.152, 7.371], [3.42, 7.77, 0.756], [5.607, 4.171, 0.869], [11.488, 10.146, 11.572], [8.824, 7.369, 0.097], [8.663, 1.216, 6.465], [6.288, 3.57, 6.082], [11.441, 2.971, 4.968], [2.909, 2.316, 8.623], [4.093, 5.889, 9.076], [2.753, 11.113, 2.851], [9.126, 4.648, 2.834], [2.781, 8.834, 6.972], [10.217, 7.468, 8.559], [7.652, 5.133, 9.387], [1.501, 2.795, 1.895], [11.405, 7.69, 3.018], [6.468, 1.902, 9.773], [6.98, 7.626, 6.712], [5.28, 11.653, 6.439], [0.947, 5.512, 7.048], [6.866, 10.259, 0.587]], "N": [[5.596, 5.706, 7.194], [4.609, 2.173, 7.014], [9.01, 5.886, 6.922], [4.216, 1.264, 10.498], [10.875, 3.737, 7.225], [0.495, 3.116, 11.418], [2.91, 6.426, 6.226], [4.616, 4.653, 4.747], [1.959, 0.722, 0.426], [8.154, 3.368, 7.92], [5.109, 7.443, 4.945], [5.491, 8.101, 11.34], [11.432, 7.863, 10.661], [3.989, 2.392, 1.526], [10.324, 6.289, 1.547], [11.046, 7.513, 6.077], [8.45, 7.129, 4.494], [10.408, 9.704, 4.468], [7.6, 7.826, 9.19]], "O": [[1.952, 9.299, 10.515], [1.464, 6.565, 1.799], [3.905, 9.918, 5.204], [1.313, 1.044, 3.505], [7.275, 2.984, 2.169], [2.324, 4.564, 8.587], [0.306, 9.884, 2.009], [1.18, 7.604, 8.437], [8.386, 3.066, 10.777], [9.959, 0.682, 8.422], [11.013, 0.723, 11.633], [4.232, 0.591, 4.129], [10.73, 0.775, 5.47], [3.176, 11.078, 7.926], [0.817, 9.852, 6.154], [0.905, 1.067, 9.58], [9.111, 9.861, 11.124], [10.674, 5.467, 4.559], [8.429, 11.616, 2.54], [6.787, 1.217, 5.058], [5.662, 9.437, 3.182], [5.544, 4.368, 10.228], [1.619, 4.017, 3.995], [8.883, 3.507, 5.363], [7.107, 0.716, 0.007], [4.849, 8.345, 8.633], [4.382, 11.431, 1.032], [7.978, 8.61, 1.859], [6.268, 10.166, 9.894], [7.485, 5.679, 1.227], [7.047, 0.465, 8.083], [10.546, 2.672, 2.662], [3.214, 8.533, 3.145], [10.28, 9.735, 7.387], [2.242, 6.726, 10.691], [1.516, 2.032, 6.581], [9.905, 5.524, 9.986], [4.488, 6.033, 1.83], [7.254, 9.977, 6.314]], "Si": [[0.728, 1.434, 11.183], [1.253, 7.883, 10.053], [4.546, 5.997, 5.854], [9.737, 6.534, 5.459], [11.032, 9.221, 5.963], [6.088, 8.483, 9.786], [3.695, 1.144, 0.377], [9.265, 4.185, 6.872], [4.496, 8.824, 4.167]]}}, "structure_relaxed_by_dft": {"cubic_cell_side_angstrom": 11.741, "positions_angstrom": {"La": [[0.15, 5.557, 11.686], [3.871, 10.702, 10.044], [8.965, 1.753, 0.861], [6.579, 7.031, 2.81], [3.18, 2.462, 5.039], [10.907, 11.66, 3.238], [10.376, 2.882, 9.421], [8.105, 9.764, 4.108], [2.891, 5.934, 3.593], [6.072, 1.121, 2.828], [8.443, 10.514, 8.844], [0.308, 0.14, 7.369], [3.437, 7.771, 0.734], [5.612, 4.162, 0.829], [11.51, 10.166, 11.517], [8.848, 7.397, 0.073], [8.651, 1.229, 6.466], [6.272, 3.543, 6.099], [11.413, 2.98, 4.972], [2.872, 2.311, 8.65], [4.034, 5.869, 8.994], [2.73, 11.113, 2.828], [9.086, 4.657, 2.834], [2.795, 8.841, 7.002], [10.241, 7.42, 8.549], [7.625, 5.14, 9.411], [1.492, 2.835, 1.912], [11.377, 7.675, 3.004], [6.46, 1.894, 9.764], [6.987, 7.616, 6.721], [5.269, 11.633, 6.428], [0.957, 5.495, 6.962], [6.889, 10.273, 0.598]], "N": [[5.623, 5.698, 7.18], [4.58, 2.178, 7.041], [9.002, 5.901, 6.918], [4.196, 1.277, 10.508], [10.849, 3.734, 7.232], [0.49, 3.104, 11.399], [2.95, 6.413, 6.252], [4.624, 4.61, 4.76], [1.964, 0.73, 0.481], [8.147, 3.386, 7.943], [5.123, 7.407, 4.893], [5.503, 8.142, 11.359], [11.442, 7.849, 10.651], [3.995, 2.411, 1.553], [10.317, 6.282, 1.534], [11.05, 7.498, 6.045], [8.438, 7.135, 4.483], [10.408, 9.705, 4.455], [7.605, 7.811, 9.2]], "O": [[1.973, 9.297, 10.467], [1.485, 6.48, 1.785], [3.904, 9.881, 5.213], [1.283, 1.073, 3.501], [7.268, 3.002, 2.176], [2.241, 4.551, 8.587], [0.334, 9.888, 1.971], [1.208, 7.571, 8.422], [8.35, 3.08, 10.789], [9.945, 0.677, 8.441], [11.014, 0.723, 11.726], [4.194, 0.583, 4.142], [10.704, 0.781, 5.452], [3.2, 11.04, 7.928], [0.821, 9.839, 6.177], [0.899, 0.963, 9.631], [9.125, 9.88, 11.098], [10.642, 5.449, 4.548], [8.406, 11.627, 2.519], [6.787, 1.163, 5.049], [5.686, 9.452, 3.194], [5.492, 4.362, 10.171], [1.614, 4.04, 4.062], [8.846, 3.52, 5.367], [7.072, 0.741, 0.02], [4.846, 8.33, 8.638], [4.382, 11.436, 1.052], [8.034, 8.628, 1.862], [6.276, 10.168, 9.875], [7.458, 5.697, 1.155], [7.027, 0.475, 8.061], [10.524, 2.719, 2.664], [3.231, 8.521, 3.115], [10.271, 9.71, 7.378], [2.268, 6.716, 10.68], [1.493, 2.016, 6.601], [9.924, 5.492, 9.97], [4.498, 6.014, 1.799], [7.239, 9.953, 6.319]], "Si": [[0.731, 1.419, 11.221], [1.268, 7.867, 10.038], [4.578, 5.985, 5.835], [9.724, 6.534, 5.449], [11.033, 9.205, 5.951], [6.095, 8.477, 9.789], [3.688, 1.165, 0.4], [9.243, 4.199, 6.88], [4.507, 8.81, 4.157]]}}, "run_times": ["melt and quench on the learned potential PET-MAD-S 1.6 (with VASP's single points, to correct its pressure), 6 runs (100 to 102 atoms): 7,556 to 8,958 s each on 4 vCPUs (AMD EPYC).", "r²SCAN+rVV10 relaxation in VASP, 6 runs (100 to 102 atoms): 513 to 2,662 s each on 16 vCPUs (AMD EPYC, Intel Xeon).", "r²SCAN response to a field in VASP, 4 runs (100 to 102 atoms): 2,534 to 4,702 s each on 16 vCPUs (AMD EPYC, Intel Xeon).", "r²SCAN+rVV10 force constants in VASP, 4 runs (100 to 102 atoms): 1,033 to 2,000 s each on 16 vCPUs (Intel Xeon).", "r²SCAN+rVV10 elastic constants in VASP, 6 runs (100 to 102 atoms): 1,770 to 2,885 s each on 16 vCPUs (AMD EPYC, Intel Xeon).", "HSE06 levels in VASP, 4 runs (100 to 102 atoms): 316 to 801 s each on 16 vCPUs (AMD EPYC, Intel Xeon).", "r²SCAN optical spectrum in VASP, 4 runs (100 to 102 atoms): 1,614 to 2,382 s each on 16 vCPUs (AMD EPYC)."]}